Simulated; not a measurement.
{"formula": "YTh2B6C3", "space_group": "P6/mmm", "property": "optical response and colour of a metal", "method": {"name": "r²SCAN", "program": "dft", "known_error": "In our tests on 21 metals, its reflectance near 633 nm missed the measured one by 4 percentage points in the median, but by 19 to 28 in copper, TiN and AuAl₂, and in an earlier test by 38 in VN."}, "notes": ["The spectrum is that of independent particles, without local fields or spin–orbit coupling. The free electrons' damping isn't calculated, but taken as 0.1 eV. The transitions between bands are smeared by 0.1 eV, and their lifetimes, which would smooth peaks and dips, are left out.", "A reflectance is a flat surface's at normal incidence, and the colour is that of its mirror reflection in daylight. They and ε are means over polarisations. The film is free-standing and has that mean ε, and the sunlight is AM1.5G. The sphere is far smaller than the wavelength, and a value for a range is a mean over photon energy. The dip is the lowest clear local minimum from 390 to 750 nm, and its place is only rough.", "The lowest plasmon is taken as the first energy at which ε₁ rises through zero with an ε₂ under 2, or under 5 if that zero is sharp. The strongest peak of energy loss can lie far higher. Over 8 eV ε₁ often grazes zero, so the plasmon can be many eV wide, and another zero could have counted. Its energy hasn't been tested against measurement."], "values": {"unscreened_plasma_energy_of_free_electrons_eV": 4.5, "polarisation_of_plasmon_and_onset": "none, as they are those of the mean ε", "lowest_plasmon_eV": 17.19, "interband_onset_eV": null, "reflectance_percent": {"450 nm": 39, "550 nm": 41, "633 nm": 42, "650 nm": 41}, "permittivity_at_633_nm": {"ε1": 2.5, "ε2": 13}, "dip_in_reflectance": {"wavelength_nm": 480, "reflectance_percent": 37}, "interband_ε2": {"0.5 eV": 14, "0.75 eV": 19, "1 eV": 21, "1.25 eV": 19, "1.5 eV": 15, "2 eV": 13, "3 eV": 12, "5 eV": 8.4}, "colour_CIELAB": {"L*": 70, "a*": -1, "b*": 2, "C*": 2}, "sunlight_absorbed_by_an_opaque_piece_percent": 50, "daylight_through_a_10_nm_film_percent": 36, "width_of_hyperbolic_range_eV": 0.0, "absorption_of_a_small_sphere_in_water_um2_per_um3": {"400 to 700 nm": 17, "700 to 1350 nm": 9.0}, "mean_interband_ε2_from_800_to_2500_nm": 18}, "structure": {"cell": {"a": 6.678, "c": 3.697}, "sites": [["Y", "1a", 0, 0, 0], ["Th", "2c", "1/3", "2/3", 0], ["B", "6k", 0.2764, 0, 0.5], ["C", "3g", 0.5, 0, 0.5]], "relaxed_in": "r²SCAN", "starting_structure": "a calculated one, made by putting other elements into a structure from the Materials Project or the Crystallography Open Database and relaxing it with the learned potential PET-OMat"}, "ground_state": {"method": "r²SCAN", "program": "dft", "energy_above_hull_meV_per_atom": 0, "magnetic_order": "none"}, "notes_on_the_results": {"notes": ["The free electrons' plasma energy is 4.50 eV (4.5 across c and 4.6 along c). The mean ε₁ first rises through zero at 1.67 eV, but with an ε₂ of 12 that is too damped to count as a plasmon. The lowest zero that is sharp, or has little loss, is the plasmon at 17.19 eV.", "Up to 8 eV, the mean ε₂ of the transitions between bands has local peaks of 21 at 1.0 eV and 12 at 2.9 eV. It is already over 1 at 0.3 eV, the lowest energy that is looked at, so no onset is given. A clear window, in which it stays under 1 just above the plasmon, is looked for only where the plasmon lies under 5 eV.", "At 633 nm, by axis, ε is 2.7 + 16i across c and 2.1 + 6.4i along c. Depending on the polarisation, it reflects 48% across c and 30% along c, a contrast of 18 points.", "The absorption of a small sphere of it in water has no strong, clear peak between 0.5 and 5 eV, but rises to 49 μm² per μm³ by 5 eV. The sphere's plasmon needs ε₁ near −3.5 and a small ε₂.", "From 3.00 eV to 3.45 eV, ε₁ is negative for one polarisation and positive for another, and that is the widest of several such stretches. But to count as hyperbolic it has to be larger in size than ε₂ in both, and no such range is 0.05 eV wide. Within that stretch it comes nearest at 3.12 eV, where ε is −1.2 + 11i across c and 3.5 + 8.4i along c."]}, "run_times": {"this_property": ["r²SCAN single point with independent-particle optics (12 atoms, 588 k-points, 109 bands, k·p interpolation between the k-points): 83 s on 4 vCPUs (Intel Xeon)."]}}